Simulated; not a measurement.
{"formula": "Zr3Co", "space_group": "Cmcm", "property": "pair of antisites", "of": {"defect": "Co and Zr on each other's sites", "charge": 0}, "method": {"name": "r²SCAN supercell, relaxed in a fixed cell", "program": "dft", "known_error": "It wasn't checked against measurement; in our tests larger cells changed it by up to 0.52 eV, and may change it by more where the two atoms aren't neighbours or leave their sites."}, "notes": ["Two nearby atoms of unlike elements, from among Co and Zr, were exchanged in an antiferromagnetic supercell of 48 atoms that repeats every 9.6 Å, and all atoms were relaxed in the fixed cell.", "An element's sites are numbered in the order in which the structure lists them.", "The remaining notes are on the crystal's structure and ground state.", "r²SCAN puts the magnetic metals Cr, Fe and Co too low in energy beside many of their compounds, so one that has been made can seem unstable, most of all where that element is among its competing phases.", "r²SCAN can give a metal moments that are too large, or that the real one lacks, and can choose the wrong order."], "caution": "The crystal's structure or ground state is in some doubt; see the notes after the results.", "values": {"energy_to_exchange_two_nearby_atoms_eV": 1.67}, "structure": {"cell": {"a": 3.201, "b": 10.823, "c": 9.206}, "sites": [["Zr", "4c", 0, 0.083, 0.25], ["Zr", "8f", 0, 0.3666, 0.0557], ["Co", "4c", 0, 0.7746, 0.25]], "relaxed_in": "r²SCAN", "starting_structure": "a measured one from the Crystallography Open Database"}, "ground_state": {"method": "r²SCAN", "program": "dft", "energy_above_hull_meV_per_atom": 24, "magnetic_order": "antiferromagnetic"}, "notes_on_the_results": {"notes": ["The cheapest pair that stays exchanged is Co–Zr1 (2.62 Å), whose exchange takes 1.67 eV.", "The mean distance to the atoms that were nearest to each site goes from 2.61 to 3.01 Å with Zr on Co's site (5 Zr and 1 Co, which end at 2.45 to 3.45 Å) and from 2.62 to 2.67 Å with Co on Zr1's site (1 Zr and 1 Co, which end at 2.45 to 2.89 Å). Those atoms are each site's nearest before the swap, and needn't be so afterwards. The distances that shorten by 0.4 Å or more, to under 3.6 Å, are 2 Co–Zr from 3.20 to 2.60 Å, 2 Co–Zr from 3.35 to 2.63 Å and 1 Co–Co from 3.34 to 2.70 Å. In all, 1 Co and 1 Zr move by 1.0 to 1.1 Å.", "The exchanged atoms' moments: Co −1.0 μB, against −0.8 on its own site. Each is counted in a sphere whose size follows the atom's shortest bond, so part of a change can come from that. It has a net moment of 1.22 μB.", "A learned potential (PET-OMat) gave DFT its first guesses, and found no other low minimum by pushing the atoms around this pair, leaving aside any in which it goes back. Also relaxed: Co–Zr2 (3.20 Å), 1.22 eV higher. Co–Zr2 (2.60 Å) doesn't count, since on relaxing one of the two atoms goes back to its own site.", "The remaining notes are on the crystal's structure and ground state.", "Learned potentials relaxed some other structures of this formula and put them higher, and DFT didn't calculate them, so one may still be lower."]}, "run_times": {"this_property": ["The learned potential PET-OMat, relaxations of a supercell with an antisite pair, 2 runs (48 atoms): 21 s (1 defect position) and 27 s (2 defect positions) on 16 vCPUs.", "r²SCAN relaxation in a fixed cell, 5 runs (48 atoms, 16 k-points, spin-polarised): from 2.5 min (4 steps) to 12 min (11 steps) on 16 vCPUs (AMD EPYC), summing to 23 min.", "r²SCAN single point, 13 runs (spin-polarised): from 65 s (16 atoms, 450 k-points) to 13 min (48 atoms, 150 k-points) on 16 vCPUs (AMD EPYC), summing to 48 min.", "r²SCAN single point (16 atoms, 48 k-points, spin-polarised): 32 s on 4 vCPUs (AMD EPYC).", "Together these used 19 vCPU-hours.", "Its runs, timed or not, include those on the perfect crystal."]}}